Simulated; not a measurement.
{"formula": "La2Fe2Ga", "space_group": "Immm", "property": "altermagnetism and spin splitting", "method": {"name": "r²SCAN", "program": "dft", "known_error": "Its classing of a given order agreed with a second analysis for all 137 antiferromagnets in our tests, so it is as sure as the calculated order and structure."}, "notes": ["These values belong to the calculated collinear order, which may well not be the real one, and another order would have others.", "The remaining notes are on the crystal's structure and ground state.", "r²SCAN puts the magnetic metals Cr, Fe and Co too low in energy beside many of their compounds, so one that has been made can seem unstable, most of all where that element is among its competing phases.", "r²SCAN can give a metal moments that are too large, or that the real one lacks, and can choose the wrong order."], "caution": "The crystal's structure or ground state is in some doubt; see the notes after the results.", "values": {"is_altermagnet": false, "largest_spin_moment_within_a_sphere_μB": 2.76}, "structure": {"cell": {"a": 4.331, "b": 5.403, "c": 9.531}, "sites": [["La", "4i", 0, 0, 0.3083], ["Fe", "4g", 0, 0.2611, 0], ["Ga", "2b", 0, 0.5, 0.5]], "relaxed_in": "r²SCAN", "starting_structure": "a guess, made by putting other elements into a known structure and scaling its cell"}, "ground_state": {"method": "r²SCAN", "program": "dft", "energy_above_hull_meV_per_atom": 218, "magnetic_order": "antiferromagnetic"}, "notes_on_the_results": {"notes": ["In the calculated order, spins are parallel out to 2.58 Å, and opposed in all of the Fe–Fe pairs at 2.82 Å. The real crystal's pattern can be another.", "It isn't an altermagnet, since a translation takes one spin's atoms to the other's, which makes the two spins' bands the same at every k-point. None of the orders that were searched is one.", "The remaining notes are on the crystal's structure and ground state.", "In its magnetic order, a distortion strains the crystal by up to 0.5%, which is averaged out in the structure that is given."]}}